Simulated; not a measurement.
{"formula": "C18H10Cl2", "space_group": "P-1", "property": "refractive index and optical absorption", "method": {"name": "r²SCAN+rVV10 by independent particles, moved to HSE06's gap, without excitons, local fields, phonons or spin–orbit coupling", "program": "dft", "known_error": "In our tests on three crystals of molecules or rare-gas atoms the refractive index was 6 to 9% too high, partly because their relaxed cells are denser than the measured ones."}, "notes": ["Local fields, which are strong in a molecule or a molecular ion, would lower the index most along its bonds, and can halve the birefringence.", "The onsets rest on HSE06's gap, which is too narrow in such crystals, and leave out excitons, which lower a real edge and so take back much of that error, or reverse it. In our two tests, that gap lay 0.3 and 0.4 eV above the measured edge of absorption.", "Coordinates of k are in the reciprocal axes of the conventional cell."], "caution": "The crystal's structure or ground state is in some doubt; see the notes after the results.", "values": {"refractive_index_at_long_wavelengths": 2.16, "electronic_permittivity": 4.65, "refractive_index_at_589_nm": 2.46, "refractive_index_at_589_nm_by_polarisation": {"at 6° from a": 1.62, "at 28° from b": 2.66, "at 26° from c": 2.95}, "birefringence_at_long_wavelengths": 0.742, "birefringence_at_589_nm": 1.321, "abbe_number": null, "onset_of_direct_absorption_at_1_per_μm_eV": 1.74, "onset_above_band_gap_eV": 0.05, "onset_of_direct_absorption_at_10_per_μm_eV": 2.13, "direct_absorption_at_589_nm_per_μm": 8.3, "efficiency_of_an_ideal_solar_cell_0.5_μm_thick_by_direct_absorption_percent": 18.9}, "structure": {"cell": {"a": 3.744, "b": 8.532, "c": 19.416, "alpha": 92.75, "beta": 91.16, "gamma": 99.72}, "sites": [["C", "2i", -0.0083, 0.4952, 0.404], ["C", "2i", 0.0286, 0.4349, 0.021], ["C", "2i", 0.0365, 0.4487, 0.5271], ["C", "2i", 0.0853, 0.3477, 0.3859], ["C", "2i", 0.0993, 0.722, 0.0034], ["C", "2i", 0.1187, 0.2908, 0.3167], ["C", "2i", 0.1302, 0.3002, 0.5094], ["C", "2i", 0.1546, 0.2481, 0.4411], ["C", "2i", 0.2114, 0.474, 0.0854], ["C", "2i", 0.2145, 0.1456, 0.3027], ["C", "2i", 0.2496, 0.0967, 0.4237], ["C", "2i", 0.2787, 0.7567, 0.0669], ["C", "2i", 0.2799, 0.0465, 0.3567], ["C", "2i", 0.337, 0.6298, 0.1102], ["C", "2i", 0.3606, 0.1742, 0.804], ["C", "2i", 0.4111, 0.9167, 0.0907], ["C", "2i", 0.4112, 0.0494, 0.847], ["C", "2i", 0.4816, 0.3295, 0.8246], ["H", "2i", 0.0594, 0.8191, 0.9718], ["H", "2i", 0.0676, 0.3648, 0.2751], ["H", "2i", 0.1875, 0.2241, 0.5498], ["H", "2i", 0.2205, 0.1451, 0.7544], ["H", "2i", 0.2416, 0.1045, 0.2497], ["H", "2i", 0.2975, 0.022, 0.4653], ["H", "2i", 0.3063, 0.927, 0.8302], ["H", "2i", 0.3555, 0.9314, 0.3443], ["H", "2i", 0.3662, 1.0117, 0.058], ["H", "2i", 0.4395, 0.424, 0.7917], ["Cl", "2i", 0.0929, 0.383, 0.6614], ["Cl", "2i", 0.2863, 0.3193, 0.1358]], "relaxed_in": "r²SCAN+rVV10", "starting_structure": "a measured one from the Crystallography Open Database"}, "ground_state": {"method": "r²SCAN+rVV10", "program": "dft", "energy_above_hull_meV_per_atom": 172, "magnetic_order": "none"}, "notes_on_the_results": {"notes": ["Every transition is moved up by 0.48 eV, which makes the least direct gap 1.72 eV, as in HSE06. The band gap in HSE06 is 1.69 eV, and without phonons nothing is absorbed between the two.", "The transition across r²SCAN+rVV10's least direct gap, at the zone-boundary point k = (0, 0.5, 0), is forbidden or nearly so: its Kane energy 2|p|²/m is under 0.01 eV. The first transition at that point whose mean Kane energy is 1 eV or more lies 1.88 eV higher.", "Some polarisation reaches 1 per μm at 1.73 eV, and each has done so by 3.47 eV. But they don't all reach it at once until 3.62 eV.", "Up to 9 eV, the mean ε₂, smoothed by 0.1 eV, has 7 peaks, of which the lowest in energy and the most prominent are 2.5 at 2.2 eV, 20 at 3.8 eV, 2.9 at 5.4 eV and 2.2 at 6.9 eV.", "Light of 589 nm lies above the direct gap, so the index there is the real part of a complex one, which we haven't tested and which can change fast with the wavelength. The mean index doesn't rise from 656 nm to 486, where it is 2.47 and 2.16, so it has no Abbe number.", "Sunlight (AM1.5G) offers 22.6 mA/cm² above the band gap of 1.69 eV, of which a film 500 nm thick on a mirror, with no reflection at its front, absorbs 14.8. With only the radiative loss of a perfect absorber with that gap, a film's efficiency would be 18.9%.", "The remaining notes are on the crystal's structure and ground state.", "Its volume ends 6% smaller than in the measured structure from which it began. The calculation leaves out thermal and zero-point expansion.", "In our tests on crystals of molecules, so narrow a gap in r²SCAN+rVV10 was typically 25 to 40% narrower than HSE06's, which may itself be too narrow."]}, "run_times": {"this_property": ["HSE06 single point with band energies (60 atoms, 18 k-points, bands at 6 k-points): 44 s on 32 vCPUs (Intel Xeon).", "r²SCAN+rVV10 single point with independent-particle optics (60 atoms, 32 k-points, 243 bands, k·p interpolation between the k-points): 32 s on 16 vCPUs (AMD EPYC).", "r²SCAN+rVV10 single point with independent-particle optics (60 atoms, 32 k-points, 1 k-point for the optics, 72 empty bands): 42 s on 16 vCPUs (Intel Xeon).", "Together these used 43 vCPU-minutes."]}}